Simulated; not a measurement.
{"material": "amorphous SiO₂/largely crystalline HfO₂ with an oxide layer of 75% Lu and 25% Ti", "family": "dipole layers between amorphous silica and largely crystalline hafnia", "design": {"dopant": "Lu", "codopant": "Ti", "share": 25}, "added_cations_1e14_per_cm2": {"Lu": 5.44, "Ti": 1.81}, "method": "Learned potentials made this structure. NEP89 quenched the two films, and PET-MAD relaxed them, and then, with every mass set to 25 u, melted the middle of the stack at 5000 K, held it at 3200 K for 4.5 ps, cooled it to 1400 K in 9 ps and then to 100 K, and relaxed it. r²SCAN at 500 eV (PAW, Γ point, dipole correction) then relaxed it for up to 12 steps, towards 0.12 eV/Å. Atoms tagged 0 stayed where the potentials put them, and those tagged 2 moved as one body. The undoped stacks' and crystalline oxides' values were calculated beforehand in the DFT code, with the same PAW files. A threshold shift is the vacuum step of a blank, which is the same stack with a layer of HfO₂, less this stack's.", "check_against_measurements": "This method missed its check: for six elements, differences between mean shifts were 0.32 V off, where 0.25 was allowed and predicting no change gives 0.44. That supports a large change's direction, and not its size. The other quantities are unchecked. No measured shift was compared for Lu. Measured with Ti alone, in other stacks: about +0.25 V for 1 nm of its oxide (Maeng et al., Applied Physics Letters 96, 082905, 2010).", "limits": "There is no silicon channel, gate metal or fixed charge, and the layer was put at the interface by hand. The potentials have no explicit long-range electrostatics. PET-MAD's energies favour large dipoles more than r²SCAN's do, so it probably exaggerates differences between layers. The slab's free faces can set its gap. The melt's height is fixed by an assumed volume for each oxide, which the added thickness mostly repeats.", "note": "This is one small glass. Its step scatters from glass to glass by 0.6 to 1.2 V, depending on the layer, so only the mean of many is a prediction. A state's shares are as the DFT code divides it among the atoms, and another division would give other shares.", "zero_of_the_shifts": "The blank only adds HfO₂ to HfO₂, which should shift nothing, yet its vacuum step lies 0.26 ± 0.05 V from that of the stack with no layer, for an unknown cause. So the zero of these shifts is unsure by about that much, and those from the blank were mostly more negative than the measured ones. This layer's mean shift is negative from the blank and positive from the stack with no layer, so the calculation doesn't show which way it moves a threshold.", "threshold_shift_of_all_cells_V": {"mean": -0.221, "standard_error": 0.071, "cells": 128, "mean_from_the_stack_with_no_layer": 0.044}, "r2SCAN": {"vacuum_step_hafnia_less_silica_eV": -1.89, "slab_gap_eV": 3.505, "highest_filled_state_shares": {"Si": 0.02, "O": 0.87, "Hf": 0.0, "Lu": 0.11, "Ti": 0.0}, "lowest_empty_state_shares": {"Si": 0.0, "O": 0.26, "Hf": 0.18, "Lu": 0.02, "Ti": 0.54}, "threshold_shift_V": 0.106, "largest_force_left_eV_per_angstrom": 0.108, "dopants": {"Lu": {"effective_coordination_number": 5.03, "oxygen_bond_angstrom": 2.178, "share_of_its_oxygens_on_Si": 0.48, "share_of_its_oxygens_on_Hf": 0.48}, "Ti": {"effective_coordination_number": 3.93, "oxygen_bond_angstrom": 1.845, "share_of_its_oxygens_on_Si": 0.33, "share_of_its_oxygens_on_Hf": 0.33}}, "Si_O_Si_bridges": 40, "oxygens_on_one_Si": 16, "O_O_bonds": 0}, "structure_from_the_learned_potentials": {"cell_angstrom": [10.5, 10.5, 29.0], "elements": "Si Si Si O O Si O Si O O O O O Si O Si O Si O O O Si O O Si O O O O O Si Si Si O Si Si O Si O O O O Si O Si O O O O O Si Si O O O Si Si O O O Si O O Si O O O O O O O O O O Hf O Hf Hf Hf O O Hf O O O O O O Hf Hf O Hf Hf O O Hf Hf O O Hf Hf Hf O O O Hf O Hf O Hf Hf O O O O O Hf O O Hf O O O O O O O O O O Hf O O O O O Hf O O Hf O O O Hf O O Lu O O Ti Ti Lu O O Lu O O Lu O Lu O O O Lu O", "tags": "011111111000010101011101111100100011001111100111110000000001000010010111211122221121122112212122121221212111221211121122111121211211222121222221111111111111111111111", "positions_angstrom": [[6.223, 4.49, 6.484], [6.096, 4.493, 9.607], [8.357, 2.589, 10.649], [4.166, 10.264, 16.475], [7.454, 7.82, 15.678], [1.406, 5.632, 10.586], [1.035, 4.929, 9.188], [9.632, 7.18, 11.584], [8.371, 7.2, 10.581], [4.187, 0.811, 5.833], [7.568, 8.087, 5.935], [6.368, 3.982, 8.012], [7.666, 4.291, 5.736], [4.758, 7.575, 12.864], [9.73, 7.758, 7.416], [2.708, 0.548, 16.496], [4.166, 2.169, 8.028], [8.033, 1.678, 13.351], [9.373, 4.705, 7.67], [8.194, 2.578, 14.759], [3.414, 0.714, 12.769], [3.644, 10.267, 11.534], [4.89, 8.663, 6.288], [2.039, 7.107, 10.284], [7.367, 6.293, 16.198], [6.257, 6.077, 9.95], [8.541, 0.186, 13.327], [8.784, 2.568, 12.201], [3.679, 10.112, 8.127], [10.27, 10.38, 7.144], [7.266, 10.315, 9.411], [9.988, 9.17, 8.158], [6.169, 7.696, 6.744], [6.127, 0.39, 8.309], [6.94, 7.555, 9.878], [3.947, 4.702, 11.765], [9.416, 6.224, 5.387], [9.2, 7.764, 5.881], [9.639, 3.142, 9.85], [0.943, 6.958, 15.434], [6.337, 7.39, 12.987], [0.028, 8.481, 11.207], [1.377, 8.6, 10.284], [8.571, 9.499, 8.835], [10.389, 3.931, 8.683], [6.69, 9.124, 10.43], [7.856, 1.114, 10.179], [7.179, 3.666, 10.465], [2.347, 4.652, 11.444], [9.281, 7.19, 13.192], [9.216, 4.729, 6.04], [3.746, 9.859, 6.507], [6.428, 7.874, 8.368], [5.076, 3.48, 5.878], [2.205, 9.547, 5.966], [0.645, 10.102, 5.81], [0.906, 2.618, 6.141], [0.977, 9.071, 8.778], [0.717, 1.18, 5.339], [4.676, 4.195, 10.372], [3.995, 2.358, 6.407], [5.842, 6.102, 6.446], [2.51, 2.918, 6.015], [4.596, 0.791, 8.79], [4.455, 0.651, 10.382], [0.59, 2.769, 7.761], [10.373, 3.712, 5.464], [4.361, 8.875, 11.986], [10.183, 8.895, 5.115], [9.869, 0.687, 18.277], [2.802, 1.668, 15.366], [4.192, 6.271, 12.091], [9.76, 4.636, 22.062], [2.825, 9.059, 18.482], [8.005, 4.648, 18.685], [3.141, 3.876, 18.801], [1.011, 0.501, 22.355], [6.26, 8.409, 23.452], [2.756, 3.163, 23.455], [6.26, 9.883, 22.063], [4.467, 1.143, 20.17], [9.656, 1.982, 19.743], [6.259, 1.911, 21.87], [1.063, 0.743, 20.184], [4.505, 7.059, 17.079], [4.508, 1.866, 23.828], [1.01, 1.871, 23.828], [5.968, 3.914, 18.704], [4.564, 10.144, 18.674], [9.759, 3.165, 23.455], [2.761, 9.886, 22.069], [9.77, 7.304, 19.736], [6.256, 3.161, 23.454], [8.129, 3.345, 20.233], [1.01, 7.119, 23.828], [9.763, 8.414, 23.456], [2.884, 6.795, 15.893], [2.76, 1.913, 21.869], [3.348, 4.904, 15.992], [4.509, 0.499, 22.354], [4.507, 5.748, 22.348], [6.424, 2.184, 19.782], [6.263, 7.159, 21.866], [4.56, 6.107, 19.803], [8.005, 1.866, 23.826], [0.851, 9.818, 18.429], [1.439, 10.089, 16.486], [2.56, 2.176, 19.78], [8.01, 7.116, 23.821], [1.009, 5.752, 22.352], [6.31, 7.509, 19.709], [1.006, 4.313, 23.881], [8.353, 2.811, 17.808], [0.88, 3.751, 16.81], [8.778, 5.581, 15.842], [4.508, 4.307, 23.876], [1.144, 4.774, 18.419], [1.125, 5.998, 20.253], [9.766, 1.915, 21.871], [2.76, 8.412, 23.454], [7.003, 6.299, 17.853], [5.744, 2.471, 15.717], [8.038, 8.479, 19.929], [9.774, 5.622, 18.479], [8.008, 4.309, 23.877], [4.634, 8.684, 20.149], [9.762, 9.886, 22.068], [7.966, 0.775, 20.185], [9.831, 8.547, 18.083], [6.259, 4.633, 22.062], [2.758, 7.494, 19.769], [6.114, 8.91, 18.105], [4.511, 7.114, 23.821], [2.758, 7.163, 21.868], [9.77, 7.165, 21.869], [0.776, 3.234, 19.715], [8.008, 5.748, 22.35], [0.948, 8.48, 20.03], [2.756, 4.635, 22.066], [8.009, 0.498, 22.355], [4.512, 9.556, 23.879], [8.008, 9.558, 23.88], [1.012, 9.561, 23.885], [4.514, 5.15, 17.936], [0.001, 5.842, 11.368], [6.172, 5.369, 15.661], [6.177, 3.852, 14.176], [2.363, 6.37, 18.008], [2.798, 1.119, 18.076], [10.12, 6.058, 14.607], [7.414, 1.926, 16.378], [8.082, 9.935, 18.266], [6.424, 1.925, 13.103], [7.722, 0.228, 16.266], [7.694, 8.845, 13.715], [4.322, 3.884, 13.119], [4.016, 7.618, 14.403], [4.795, 1.022, 14.244], [2.264, 9.777, 10.854], [1.922, 3.568, 15.092], [6.174, 1.012, 18.229], [5.896, 9.784, 14.283], [0.433, 4.66, 14.033], [5.493, 8.644, 15.95], [7.884, 5.996, 20.252]]}, "structure_after_r2SCAN": {"cell_angstrom": [10.5, 10.5, 29.0], "elements": "Si Si Si O O Si O Si O O O O O Si O Si O Si O O O Si O O Si O O O O O Si Si Si O Si Si O Si O O O O Si O Si O O O O O Si Si O O O Si Si O O O Si O O Si O O O O O O O O O O Hf O Hf Hf Hf O O Hf O O O O O O Hf Hf O Hf Hf O O Hf Hf O O Hf Hf Hf O O O Hf O Hf O Hf Hf O O O O O Hf O O Hf O O O O O O O O O O Hf O O O O O Hf O O Hf O O O Hf O O Lu O O Ti Ti Lu O O Lu O O Lu O Lu O O O Lu O", "tags": "011111111000010101011101111100100011001111100111110000000001000010010111211122221121122112212122121221212111221211121122111121211211222121222221111111111111111111111", "positions_angstrom": [[6.223, 4.49, 6.484], [6.079, 4.503, 9.598], [8.362, 2.63, 10.639], [4.238, 10.766, 16.25], [7.412, 8.07, 15.299], [1.387, 5.629, 10.563], [1.051, 4.932, 9.158], [9.602, 7.161, 11.518], [8.355, 7.153, 10.502], [4.187, 0.811, 5.833], [7.568, 8.087, 5.935], [6.368, 3.982, 8.012], [7.666, 4.291, 5.736], [4.727, 7.628, 12.724], [9.73, 7.758, 7.416], [2.764, 1.008, 16.28], [4.166, 2.169, 8.028], [8.058, 1.914, 13.349], [9.373, 4.705, 7.67], [8.146, 2.881, 14.712], [3.345, 0.629, 12.738], [3.6, 10.249, 11.463], [4.89, 8.663, 6.288], [2.033, 7.107, 10.307], [7.31, 6.652, 16.042], [6.175, 6.091, 9.952], [8.544, 0.411, 13.384], [8.862, 2.689, 12.164], [3.679, 10.112, 8.127], [10.27, 10.38, 7.144], [7.284, 10.339, 9.406], [9.988, 9.17, 8.158], [6.169, 7.696, 6.744], [6.127, 0.39, 8.309], [6.904, 7.55, 9.878], [3.9, 4.68, 11.753], [9.416, 6.224, 5.387], [9.2, 7.764, 5.881], [9.643, 3.137, 9.83], [0.971, 7.218, 15.255], [6.303, 7.384, 12.754], [-0.015, 8.47, 11.154], [1.356, 8.597, 10.274], [8.571, 9.499, 8.835], [10.389, 3.931, 8.683], [6.754, 9.139, 10.47], [7.845, 1.144, 10.194], [7.188, 3.714, 10.448], [2.302, 4.628, 11.442], [9.211, 7.277, 13.102], [9.216, 4.729, 6.04], [3.746, 9.859, 6.507], [6.428, 7.874, 8.368], [5.076, 3.48, 5.878], [2.205, 9.547, 5.966], [0.645, 10.102, 5.81], [0.906, 2.618, 6.141], [0.977, 9.071, 8.778], [0.717, 1.18, 5.339], [4.665, 4.18, 10.388], [3.995, 2.358, 6.407], [5.842, 6.102, 6.446], [2.51, 2.918, 6.015], [4.596, 0.791, 8.79], [4.438, 0.681, 10.378], [0.59, 2.769, 7.761], [10.373, 3.712, 5.464], [4.329, 8.817, 11.709], [10.183, 8.895, 5.115], [9.965, 1.189, 18.034], [2.825, 2.119, 15.143], [4.104, 6.228, 12.179], [9.862, 5.17, 21.84], [2.928, 9.557, 18.287], [8.119, 5.154, 18.437], [3.258, 4.373, 18.561], [1.113, 1.035, 22.133], [6.362, 8.943, 23.23], [2.858, 3.697, 23.233], [6.362, 10.417, 21.841], [4.554, 1.66, 19.962], [9.751, 2.5, 19.507], [6.361, 2.445, 21.648], [1.153, 1.262, 19.968], [4.632, 7.592, 16.846], [4.61, 2.4, 23.606], [1.111, 2.405, 23.606], [6.071, 4.462, 18.54], [4.64, 10.647, 18.503], [9.861, 3.699, 23.233], [2.863, 10.42, 21.847], [9.875, 7.795, 19.518], [6.358, 3.696, 23.232], [8.27, 3.895, 20.03], [1.111, 7.653, 23.606], [9.864, 8.948, 23.234], [2.914, 7.338, 15.734], [2.862, 2.447, 21.647], [3.418, 5.453, 15.773], [4.611, 1.033, 22.132], [4.609, 6.282, 22.126], [6.56, 2.743, 19.556], [6.364, 7.694, 21.644], [4.662, 6.639, 19.59], [8.107, 2.4, 23.604], [0.953, 10.33, 18.239], [1.534, 10.493, 16.277], [2.664, 2.698, 19.54], [8.112, 7.65, 23.599], [1.11, 6.286, 22.13], [6.389, 8.01, 19.512], [1.107, 4.847, 23.659], [8.302, 3.191, 17.716], [1.008, 4.266, 16.585], [8.694, 5.832, 15.826], [4.61, 4.841, 23.654], [1.271, 5.274, 18.192], [1.235, 6.517, 20.04], [9.867, 2.449, 21.649], [2.862, 8.946, 23.232], [7.053, 6.842, 17.689], [5.678, 2.82, 15.583], [8.141, 8.97, 19.749], [9.899, 6.118, 18.27], [8.11, 4.843, 23.655], [4.716, 9.216, 19.981], [9.864, 10.42, 21.846], [8.068, 1.288, 19.964], [9.928, 9.04, 17.878], [6.36, 5.167, 21.84], [2.87, 7.995, 19.562], [6.208, 9.439, 17.966], [4.613, 7.648, 23.599], [2.86, 7.697, 21.646], [9.872, 7.699, 21.647], [0.875, 3.741, 19.467], [8.11, 6.282, 22.128], [1.042, 8.992, 19.818], [2.858, 5.169, 21.844], [8.111, 1.032, 22.133], [4.613, 10.09, 23.657], [8.11, 10.092, 23.658], [1.114, 10.095, 23.663], [4.65, 5.671, 17.644], [-0.033, 5.83, 11.309], [6.118, 5.594, 15.738], [6.214, 4.166, 14.085], [2.492, 6.882, 17.811], [2.827, 1.597, 17.854], [10.083, 6.298, 14.572], [7.273, 2.238, 16.323], [8.208, 10.398, 18.124], [6.478, 2.236, 12.992], [7.507, 0.51, 16.118], [7.59, 9.056, 13.249], [4.242, 3.843, 13.121], [4.064, 7.946, 14.217], [4.76, 1.383, 13.986], [2.192, 9.815, 10.826], [2.059, 4.058, 14.837], [6.193, 1.561, 18.022], [5.879, 10.073, 13.913], [0.329, 4.916, 13.913], [5.669, 9.219, 15.787], [7.992, 6.49, 20.02]]}, "run_times": ["melt and quench of 2 cells with the learned potential PET-MAD, 64 runs (165 atoms): 2,186 to 5,502 s each on 4 vCPUs (AMD EPYC, Intel Xeon).", "r²SCAN relaxation, 128 runs (165 atoms): 105 to 862 s each on 16 vCPUs (AMD EPYC, Intel Xeon).", "HSE06 single point, 4 runs (165 atoms): 472 to 562 s each on 16 vCPUs (AMD EPYC)."]}